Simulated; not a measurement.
{"formula": "CrTeSe", "space_group": "P3m1", "property": "band gap", "method": {"name": "HSE06, without phonons or spin–orbit coupling", "program": "dft", "known_error": "In our tests HSE06 left no gap in two magnets that are measured to have one of about 1 eV or more."}, "notes": ["The calculation keeps the crystal's symmetry, so it could miss a gap that needs orbitals or charges to order, or atoms to pair.", "The remaining notes are on the crystal's structure and ground state.", "Without a U, r²SCAN+rVV10 can turn an insulating sulfide or selenide with moments into a metal, as r²SCAN did GaV₄S₈ in our tests, though most such metals had no gap in HSE06 either.", "r²SCAN+rVV10 can give a metal moments that are too large, or that the real one lacks, and can choose the wrong order.", "r²SCAN's large moments on Cr made several metals' volumes over 5% too large in our tests."], "structure": {"cell": {"a": 3.62, "c": 6.16}, "sites": [["Cr", "1a", 0, 0, 0], ["Te", "1b", "1/3", "2/3", 0.2867], ["Se", "1c", "2/3", "1/3", 0.7874]], "relaxed_in": "r²SCAN+rVV10", "starting_structure": "a calculated one, made by putting other elements into a structure from the Materials Project or the Crystallography Open Database and relaxing it with the learned potential PET-OMat"}, "values": {"band_gap_eV": 0.0}, "ground_state": {"method": "r²SCAN+rVV10", "program": "dft", "energy_above_hull_meV_per_atom": 75, "band_gap_eV": 0.0, "band_gap_with_spin_orbit_eV": 0.0, "magnetic_order": "ferromagnetic"}, "notes_on_the_results": {"notes": ["Neither spin has a gap at the Fermi level in HSE06."]}, "run_times": {"this_property": ["HSE06 single point with band energies, 2 runs (3 atoms, 243 k-points, bands at 6 k-points, spin-polarised): 40 to 49 s each on 16 vCPUs (AMD EPYC).", "PBEsol+U single point, 6 runs (3 atoms, 48 k-points, spin-polarised): 5 to 8 s each on 4 vCPUs (AMD EPYC), summing to 39 s.", "PBEsol+U search for the lowest filling of the orbitals (3 atoms, 48 k-points, spin-polarised, light settings): 3 s on 4 vCPUs (AMD EPYC).", "Together these used 27 vCPU-minutes."]}}